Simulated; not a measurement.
{"formula": "Y3Ni4Ga4", "space_group": "Immm", "property": "Bader charges", "method": {"name": "r²SCAN, with Bader's analysis of the density", "program": "our DFT code", "known_error": "In our tests on over 100 crystals, our DFT code's and VASP's mean charges of an element differed by 0.01 e in the median, and by about 0.3 e at most, in perchlorates, where our DFT code's match a calculation with all the electrons."}, "notes": ["Sites are numbered by element in the order of the structure's list, and are given only where an element's atoms differ by 0.05 e or more.", "A Bader charge is not an oxidation state: in a salt it's usually smaller, and in an alloy it also counts how the atoms share the space.", "Our own script averages the atoms' charges, and gives any maximum of the density on a bond between two like atoms of a non-metal or metalloid to those atoms.", "Electrons between the atoms, as in an electride, count as an atom's unless the density has a maximum there."], "caution": "The crystal's structure or ground state is in some doubt; see the notes after the results.", "values": {"mean_charges_e": {"Y": 1.71, "Ni": -0.74, "Ga": -0.55}, "charges_of_unlike_sites_e": {"Ni1": -0.51, "Ni2": -0.96, "Ga1": -0.77, "Ga2": -0.33}, "mean_basin_volumes_Å3": {"Y": 15.5, "Ni": 17.4, "Ga": 19.1}}, "structure": {"cell": {"a": 3.793, "b": 4.139, "c": 24.543}, "sites": [["Y", "2a", 0, 0, 0], ["Y", "4j", 0.5, 0, 0.3518], ["Ni", "4i", 0, 0, 0.2526], ["Ni", "4j", 0.5, 0, 0.0986], ["Ga", "4i", 0, 0, 0.4481], ["Ga", "4j", 0.5, 0, 0.1962]], "relaxed_in": "r²SCAN", "starting_structure": "a calculated one from the Alexandria database"}, "ground_state": {"method": "r²SCAN", "program": "our DFT code", "energy_above_hull_meV_per_atom": 44, "magnetic_order": "ferromagnetic", "kind_of_order_is_decided_in_this_method": false}, "notes_on_the_results": {"notes": ["The remaining notes are on the crystal's structure and ground state.", "The magnetic order is undecided, since the lowest states are too close to rank with confidence. DFT often gives a metal weak moments that the real one lacks, so this one's may not be real."]}, "run_times": {"this_property": ["Our DFT code, r²SCAN single point with Bader charges (11 atoms, 484 k-points, spin-polarised): 50 s on 16 vCPUs (AMD EPYC)."]}}